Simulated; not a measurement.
{"formula": "BiInTe", "space_group": "Pnma", "property": "band gap under pressure", "method": {"name": "r²SCAN+rVV10, from cells of slightly less and more volume with the shape and atoms relaxed, at 0 K", "program": "dft", "known_error": "In our tests of r²SCAN on nine mostly stiff crystals without moments, the gap's dE/d ln V was on average 1.0 eV from the measured one and its dE/dP 7 meV per GPa, though a soft crystal's error per GPa can be many times that."}, "notes": ["The remaining notes are on the crystal's structure and ground state.", "The ground state's two gaps alone don't show whether spin–orbit coupling has inverted the bands.", "Without spin–orbit coupling, the gap in r²SCAN+rVV10 of a compound of Pb, Bi or Po can be far wider than the real one, as it is in PbTe and Bi₂Te₃.", "With spin–orbit coupling a gap in r²SCAN+rVV10 is usually too narrow, unless the bands are inverted, so it needn't be nearer the real one than the gap without."], "caution": "Some of these results are doubtful; see the notes after them.", "values": {"gap_slope_with_pressure_meV_per_GPa": -299, "gap_slope_with_log_volume_eV": 6.39, "least_direct_gap_slope_with_log_volume_eV": null, "hydrostatic_bulk_modulus_GPa": 21.4}, "structure": {"cell": {"a": 17.417, "b": 4.414, "c": 5.393}, "sites": [["Bi", "4c", 0.0322, 0.25, 0.1655], ["In", "4c", 0.1699, 0.25, 0.8651], ["Te", "4c", 0.3261, 0.25, 0.0216]], "relaxed_in": "r²SCAN+rVV10", "starting_structure": "a calculated one from the Open Quantum Materials Database"}, "ground_state": {"method": "r²SCAN+rVV10", "program": "dft", "energy_above_hull_meV_per_atom": 0, "band_gap_eV": 0.76, "band_gap_with_spin_orbit_eV": 0.27, "magnetic_order": "none"}, "notes_on_the_results": {"notes": ["With 2% less and more volume (steps of 0.02 in ln V), and the shape and atoms relaxed, the pressure changes by +0.45 and −0.40 GPa, which is a bulk modulus of 21.4 GPa. Each 1% of volume changes a by 0.05%, b by 0.00% and c by 0.94%.", "The r²SCAN+rVV10 gap changes by −133 meV when squeezed and by +123 meV when stretched, so dE/d ln V is 6.39 eV and dE/dP is −299.1 meV per GPa.", "The least direct gap changes by −144 meV when squeezed and by +112 meV when stretched. Those make no single slope. The squeezed side alone gives a dE/d ln V of 7.22 eV and the stretched side 5.60, and neither counts as a result.", "Spin–orbit coupling more than halves the gap in r²SCAN+rVV10, so these values, which leave it out, may be far off."]}, "run_times": {"this_property": ["r²SCAN+rVV10 relaxation in a fixed cell, 6 runs (12 atoms, 112 k-points): from 17 s to 30 s (both of those: 4 steps) on 16 vCPUs, summing to 2.1 min.", "r²SCAN+rVV10 single point with band energies, 3 runs (12 atoms, 60 k-points): from 7 s (bands at 44 k-points) to 11 s (bands at 37 k-points) on 16 vCPUs (AMD EPYC), summing to 29 s.", "Together these used 42 vCPU-minutes."]}}